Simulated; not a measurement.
{"formula": "DyRh3Si2", "space_group": "P6/mmm", "property": "Seebeck coefficient against doping and temperature", "of": {"carriers": "holes"}, "method": {"name": "Boltzmann equation at a constant relaxation time, on r²SCAN's bands with spin–orbit coupling", "program": "VASP 6.6.1 and BoltzTraP2 26.3.1", "known_error": "In our tests on six undoped semimetals at 300 K, it had the wrong sign in four, and missed the measured coefficients by 9 to 177 μV/K. In later tests with our DFT code on ScAs and WSi₂, whose bands overlap by over 1 eV, it had the right signs, and missed their small coefficients by up to 7 μV/K. Our only test on a doped crystal whose bands overlap by over 0.1 eV in r²SCAN was Cu₃SbSe₄, which is really a semiconductor, and there it missed measured coefficients by up to 340 μV/K."}, "notes": ["The bands are VASP's, with its own PAW files, since our DFT code can't give spin–orbit coupling with the PAW files that we made to hold 4f in the core. So their gap without the coupling can differ from the ground state's.", "Each mass is that of one parabolic band with as many holes and the same conductivity or Seebeck coefficient. Those are of the holes alone, and count the undoped crystal's own among them.", "The values without an axis are for grains of all orientations side by side.", "While one sign of carrier conducts, the coefficient depends on how the relaxation time changes with energy, and not on its length. The second set of values has scattering in proportion to the density of states, which in doped crystals missed measurements by more, nearly always falling short, and sometimes had the wrong sign. Among undoped semimetals it had the measured sign in CoSi, NbP, NbAs, TaAs and ScAs, but on r²SCAN's bands not in Fe₂VAl.", "Doping only moves the Fermi level in the static crystal's bands, which is crude at 10²¹ per cm³. Phonon drag and polarons are left out, and whether the crystal can be so doped or so heated isn't calculated.", "The remaining notes are on the crystal's structure and ground state.", "A real form can lie above another if it is made at high pressure or temperature. DFT can also misrank two forms, as r²SCAN puts rutile above anatase, and hcp Co above bcc.", "Dy is calculated as trivalent, with its 4f electrons held in the core, so their moment and levels are left out. Its PAW file is pslibrary's, regenerated with an added f projector that was set by agreement with VASP."], "caution": "Some of these results are doubtful; see the notes after them.", "structure": {"cell": {"a": 5.486, "c": 3.638}, "sites": [["Dy", "1a", 0, 0, 0], ["Rh", "3g", 0.5, 0, 0.5], ["Si", "2c", "1/3", "2/3", 0]], "relaxed_in": "r²SCAN", "starting_structure": "a calculated one from the Materials Project"}, "values": {"net_doping_per_cm3": [1e+18, 1e+19, 1e+20, 1e+21], "seebeck_coefficient_microvolt_per_K": {"300 K": [-3, -3, -2, 0], "600 K": [-5, -5, -4, -1], "900 K": [-6, -6, -6, -3]}, "seebeck_coefficient_with_scattering_by_density_of_states_microvolt_per_K": {"300 K": [-2, -2, -2, -5], "600 K": [-4, -4, -5, -9], "900 K": [-8, -8, -9, -14]}, "seebeck_coefficient_by_axis_microvolt_per_K": {"a": {"300 K": [-5, -5, -5, -3], "600 K": [-11, -11, -11, -9], "900 K": [-18, -18, -18, -17]}, "c": {"300 K": [-2, -2, -2, 1], "600 K": [-3, -3, -3, 1], "900 K": [-3, -3, -3, 0]}}, "conductivity_over_relaxation_time_1e18_per_ohm_m_s": {"300 K": [530, 530, 530, 520], "600 K": [540, 540, 540, 530], "900 K": [550, 550, 540, 540]}, "conductivity_over_relaxation_time_by_axis_1e18_per_ohm_m_s": {"a": {"300 K": [170, 170, 160, 160], "600 K": [170, 170, 170, 160], "900 K": [170, 170, 170, 160]}, "c": {"300 K": [1300, 1300, 1300, 1200], "600 K": [1300, 1300, 1300, 1300], "900 K": [1300, 1300, 1300, 1300]}}, "undoped_seebeck_coefficient_microvolt_per_K": {"300 K": -3, "600 K": -5, "900 K": -6}, "undoped_seebeck_coefficient_with_scattering_by_density_of_states_microvolt_per_K": {"300 K": -2, "600 K": -4, "900 K": -8}, "undoped_seebeck_coefficient_by_axis_microvolt_per_K": {"a": {"300 K": -5, "600 K": -11, "900 K": -18}, "c": {"300 K": -2, "600 K": -3, "900 K": -3}}, "undoped_conductivity_over_relaxation_time_1e18_per_ohm_m_s": {"300 K": 530, "600 K": 540, "900 K": 550}, "undoped_conductivity_over_relaxation_time_by_axis_1e18_per_ohm_m_s": {"a": {"300 K": 170, "600 K": 170, "900 K": 170}, "c": {"300 K": 1300, "600 K": 1300, "900 K": 1300}}, "undoped_carriers_of_each_sign_per_cm3": {"300 K": 8.1e+21, "600 K": 8.1e+21, "900 K": 8.2e+21}, "fermi_level_below_the_valence_band_top_eV": {"300 K": [1.25, 1.25, 1.25, 1.32], "600 K": [1.25, 1.25, 1.25, 1.31], "900 K": [1.25, 1.25, 1.25, 1.31]}, "conductivity_mass_in_electron_masses": {"300 K": [0.95, 0.95, 0.95, 0.91], "600 K": [0.93, 0.93, 0.93, 0.9], "900 K": [0.91, 0.91, 0.91, 0.89]}, "seebeck_mass_in_electron_masses": {"300 K": [0.91, 0.92, 0.99, 1.6], "600 K": [0.95, 0.95, 0.99, 1.3], "900 K": [0.9, 0.9, 0.92, 1.1]}, "overlap_of_these_bands_eV": 2.43}, "ground_state": {"method": "r²SCAN", "program": "our DFT code", "energy_above_hull_meV_per_atom": 52, "magnetic_order_without_4f_moments": "none"}, "notes_on_the_results": {"notes": ["The undoped crystal's own electrons and holes change the coefficient by 10 μV/K or more up to 10²¹ per cm³ at 300 K, up to 10²¹ at 600 K and up to 10²¹ at 900 K, and the second set's often at heavier doping and lower temperature too. Those values, of which some even have their sign reversed, hang on the overlap, and on giving electrons and holes the same relaxation time.", "The bands have an overlap of 2.43 eV, against an overlap of 2.32 eV without spin–orbit coupling. A narrow gap or an overlap can change much with the method, and these results with it. The 4f electrons of Dy are held in the core. That leaves out their moments, which would scatter the carriers, and their levels, which may lie in the gap and trap them.", "Within 0.3 eV of their top, the valence bands have maxima at a point near k = (0.33, 0.33, 0.18) (4 valleys) and at a point near k = (0.39, 0.21, 0.15) (12 valleys, 0.04 eV lower). Here k is in the reciprocal axes of the conventional cell. Valleys with a barrier of under 15 meV between them count as one.", "BoltzTraP2 interpolated the bands from 784 k-points that symmetry leaves distinct, and misses further points in and around the overlap by about 10 meV.", "If the real crystal has a gap, even HSE06 may leave it too narrow or closed, since the structure was relaxed without one, which can move the bonds that set it.", "The undoped values hang on the overlap, and the coefficient above all on the assumption that electrons and holes have the same relaxation time.", "No doping that was calculated gives the coefficient the carriers' own sign, so they have no power factor.", "The remaining notes are on the crystal's structure and ground state.", "The crystal lies 52 meV per atom above another structure of this formula, one built by analogy with a form of YRh₃Si₂, in space group Imma."]}, "run_times": {"this_property": ["VASP, r²SCAN single point, 2 runs (6 atoms): 32 s (80 k-points, light settings) and 92 s (539 k-points) on 4 vCPUs (AMD EPYC).", "VASP, r²SCAN single point with band energies (6 atoms, 539 k-points, bands at 130 k-points): 4.9 min on 4 vCPUs (AMD EPYC).", "VASP, r²SCAN+SOC single point with band energies, 4 runs (6 atoms, 704 k-points): from 13 min (bands at 48 k-points) to 21 min (bands at 266 k-points) on 16 vCPUs (AMD EPYC), summing to 71 min.", "BoltzTraP2, band interpolation and Boltzmann transport (6 atoms, 12 bands, 784 irreducible k-points): 47 s on 4 vCPUs (Intel Xeon).", "BoltzTraP2, band interpolation and search for valleys (6 atoms, 12 bands, 784 irreducible k-points): 33 s on 4 vCPUs (Intel Xeon).", "Together these used 20 vCPU-hours."]}}